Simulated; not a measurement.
{"formula": "YScCTe", "space_group": "P-6m2", "property": "plasma frequency and Fermi velocity", "method": {"name": "r²SCAN", "program": "The DFT code and BoltzTraP2 26.3.1", "known_error": "In our tests on 28 metals, its plasma frequencies missed the measured ones by 13% in the median and were mostly too high, most of all in the magnets Fe and FeSn, at 1.7 and 2.6 times the measured."}, "notes": ["BoltzTraP2 interpolated the bands from 1800 irreducible k-points. The sums over the Fermi surface are at 300 K, without spin–orbit coupling. The plasma frequency is Drude's, unscreened. All electrons are taken to have one mean free path λ, which isn't calculated. Correlations that make electrons heavier are left out."], "values": {"plasma_frequency_eV": 1.99, "rms_fermi_velocity_1e5_m_per_s": 4.73, "resistivity_times_mean_free_path_1e-16_ohm_m2": 63.1, "lowest_plasma_frequency_eV": 1.03, "highest_plasma_frequency_eV": 2.32, "resistivity_times_mean_free_path_along_best_axis_1e-16_ohm_m2": 46.8, "resistivity_times_mean_free_path_along_worst_axis_1e-16_ohm_m2": 208}, "structure": {"cell": {"a": 3.732, "c": 13.505}, "sites": [["Y", "2g", 0, 0, 0.3348], ["Sc", "2h", "1/3", "2/3", 0.1503], ["C", "2i", "2/3", "1/3", 0.2378], ["Te", "1a", 0, 0, 0], ["Te", "1d", "1/3", "2/3", 0.5]], "relaxed_in": "r²SCAN", "starting_structure": "a calculated one from the Open Quantum Materials Database"}, "ground_state": {"method": "r²SCAN", "program": "dft", "energy_above_hull_meV_per_atom": 65, "magnetic_order": "none"}, "notes_on_the_results": {"notes": ["The plasma frequency is 2.32 eV in the ab plane and 1.03 along c, with a root mean square of 1.99. On their own k-mesh, these sums have 0.14 states per eV and atom at the Fermi level.", "The resistivity times λ is 46.8 × 10⁻¹⁶ Ω m² in the ab plane and 208 along c, with a harmonic mean of 63.1."]}, "run_times": {"this_property": ["r²SCAN single point with band energies, 2 runs (8 atoms, 363 k-points): 15 s (bands at 60 k-points) and 19 s (bands at 108 k-points) on 4 vCPUs (Intel Xeon).", "r²SCAN single point with band energies, 7 runs (8 atoms, 363 k-points): from 8 s (bands at 320 k-points) to 45 s (bands at 1,800 k-points) on 16 vCPUs, summing to 2.7 min.", "BoltzTraP2, band interpolation and Boltzmann transport, 5 runs (8 atoms, 6 bands): from 4 s (60 irreducible k-points) to 38 s (1,800 irreducible k-points) on 4 vCPUs (AMD EPYC), summing to 60 s.", "Together these used 50 vCPU-minutes."]}}